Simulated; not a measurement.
{"series": "Hf0.5Zr0.5O2 with 2 Y on cation sites, 1 X on cation sites and 1 anion vacancy, in a cell of 32 formula units, stress-free", "what_changes": "the element X", "about": "These values are gathered from the members' own records, and the series may have further members that aren't given here. A pair of members is compared in the methods that have both. The methods disagree on it if two put it in opposite orders, each by more than any stated margin, and it's otherwise too close to tell if one is within that margin. Signs are counted likewise. A percentage is null where the mean size is within the margin. Agreement between methods doesn't show that they're right.", "quantities": [{"quantity": "the monoclinic (P2₁/c) phase's energy over the polar phase's, in meV per formula unit", "methods_and_checks": ["DFT, from structures that the learned potential PET-MAD proposed. Each semilocal functional has its own relaxations, and any other method is a single point on those of r²SCAN+rVV10. The nearest checks against measurements follow, for r²SCAN+rVV10. The tetragonal phase's energy over the monoclinic's at 0 K, against the heats of that change in hot HfO2 and ZrO2: 28% too high on 2 values (mark 30%); the change is 98% off. This missed our marks. Whether the dopants with which one lab found a high remanent polarisation (Y, La, Sr, Ba, Nd, Sm and Er) favour polar over monoclinic HfO2, at 6.25%, more than those with a low one (Al, Ga, In, Mg, Co and Ni): 42 of 42 pairs go the right way. This met our marks. The order within either group wasn't tested. Which way HfO2's phases move with more Y, Sr, Ba, Mg or Ce, against experiment: 5 of 6 go the right way. This met our marks. The wrong one is Mg's."], "members": [{"member": "Ge", "r²SCAN+rVV10": -25.5, "r²SCAN": -42.6, "PBEsol": -43.4, "LDA": -29.2, "HSE06": -54.6}, {"member": "Ce", "r²SCAN+rVV10": -19.5, "r²SCAN": -37.5, "PBEsol": -37.6, "LDA": -23.1, "HSE06": -50.6}, {"member": "Ti", "r²SCAN+rVV10": -34.3, "r²SCAN": -50.3, "PBEsol": -50.7, "LDA": -38.2, "HSE06": -61.3}], "agreement": {"margin": 2.0, "all methods": {"on_each_member's_sign": {"agree": 3, "disagree": 0}, "on_each_pair's_order": {"agree": 3, "disagree": 0}}, "r²SCAN against r²SCAN+rVV10": {"on_each_member's_sign": {"agree": 3, "disagree": 0}, "on_each_pair's_order": {"agree": 3, "disagree": 0}, "mean_difference": -17.0, "mean_absolute_difference_as_percent_of_the_mean_size": 64.4, "mean_absolute_difference_in_changes_between_members_as_percent_of_their_mean_size": 13.5}, "PBEsol against r²SCAN+rVV10": {"on_each_member's_sign": {"agree": 3, "disagree": 0}, "on_each_pair's_order": {"agree": 3, "disagree": 0}, "mean_difference": -17.5, "mean_absolute_difference_as_percent_of_the_mean_size": 66.1, "mean_absolute_difference_in_changes_between_members_as_percent_of_their_mean_size": 11.5}, "LDA against r²SCAN+rVV10": {"on_each_member's_sign": {"agree": 3, "disagree": 0}, "on_each_pair's_order": {"agree": 3, "disagree": 0}, "mean_difference": -3.73, "mean_absolute_difference_as_percent_of_the_mean_size": 14.1, "mean_absolute_difference_in_changes_between_members_as_percent_of_their_mean_size": 2.0}, "HSE06 against r²SCAN+rVV10": {"on_each_member's_sign": {"agree": 3, "disagree": 0}, "on_each_pair's_order": {"agree": 3, "disagree": 0}, "mean_difference": -29.1, "mean_absolute_difference_as_percent_of_the_mean_size": 110.0, "mean_absolute_difference_in_changes_between_members_as_percent_of_their_mean_size": 27.7}}}, {"quantity": "the tetragonal (P4₂/nmc) phase's energy over the polar phase's, in meV per formula unit", "methods_and_checks": ["DFT, from structures that the learned potential PET-MAD proposed. Each semilocal functional has its own relaxations, and any other method is a single point on those of r²SCAN+rVV10. The nearest checks against measurements follow, for r²SCAN+rVV10. The tetragonal phase's energy over the monoclinic's at 0 K, against the heats of that change in hot HfO2 and ZrO2: 28% too high on 2 values (mark 30%); the change is 98% off. This missed our marks. Whether the dopants with which one lab found a high remanent polarisation (Y, La, Sr, Ba, Nd, Sm and Er) favour polar over monoclinic HfO2, at 6.25%, more than those with a low one (Al, Ga, In, Mg, Co and Ni): 42 of 42 pairs go the right way. This met our marks. The order within either group wasn't tested. Which way HfO2's phases move with more Y, Sr, Ba, Mg or Ce, against experiment: 5 of 6 go the right way. This met our marks. The wrong one is Mg's."], "members": [{"member": "Ge", "r²SCAN+rVV10": -8.4, "r²SCAN": -2.7, "PBEsol": -8.6, "LDA": -22.8, "HSE06": -5.4}, {"member": "Ce", "r²SCAN+rVV10": 14.1, "r²SCAN": 19.0, "PBEsol": 11.5, "LDA": -3.7, "HSE06": 16.5}, {"member": "Ti", "r²SCAN+rVV10": 6.7, "r²SCAN": 12.5, "PBEsol": 6.5, "LDA": -8.4, "HSE06": 9.6}], "agreement": {"margin": 2.0, "all methods": {"on_each_member's_sign": {"agree": 1, "disagree": 2}, "on_each_pair's_order": {"agree": 3, "disagree": 0}}, "r²SCAN against r²SCAN+rVV10": {"on_each_member's_sign": {"agree": 3, "disagree": 0}, "on_each_pair's_order": {"agree": 3, "disagree": 0}, "mean_difference": 5.47, "mean_absolute_difference_as_percent_of_the_mean_size": 56.2, "mean_absolute_difference_in_changes_between_members_as_percent_of_their_mean_size": 4.0}, "PBEsol against r²SCAN+rVV10": {"on_each_member's_sign": {"agree": 3, "disagree": 0}, "on_each_pair's_order": {"agree": 3, "disagree": 0}, "mean_difference": -1.0, "mean_absolute_difference_as_percent_of_the_mean_size": 10.3, "mean_absolute_difference_in_changes_between_members_as_percent_of_their_mean_size": 10.7}, "LDA against r²SCAN+rVV10": {"on_each_member's_sign": {"agree": 1, "disagree": 2}, "on_each_pair's_order": {"agree": 3, "disagree": 0}, "mean_difference": -15.8, "mean_absolute_difference_as_percent_of_the_mean_size": 162.0, "mean_absolute_difference_in_changes_between_members_as_percent_of_their_mean_size": 15.1}, "HSE06 against r²SCAN+rVV10": {"on_each_member's_sign": {"agree": 3, "disagree": 0}, "on_each_pair's_order": {"agree": 3, "disagree": 0}, "mean_difference": 2.77, "mean_absolute_difference_as_percent_of_the_mean_size": 28.4, "mean_absolute_difference_in_changes_between_members_as_percent_of_their_mean_size": 2.7}}}, {"quantity": "the polar phase's gap, in eV", "methods_and_checks": ["DFT, from structures that the learned potential PET-MAD proposed. Each semilocal functional has its own relaxations, and any other method is a single point on those of r²SCAN+rVV10. The gap counts a defect's level. The nearest checks against measurements follow. The HSE06 gap, against a film of Hf0.5Zr0.5O2: 6% too high on 1 value (mark 10%). This met our marks."], "members": [{"member": "Ge", "r²SCAN+rVV10": 4.07, "r²SCAN": 4.08, "PBEsol": 3.6, "LDA": 3.63, "HSE06": 5.18}, {"member": "Ce", "r²SCAN+rVV10": 2.03, "r²SCAN": 2.0, "PBEsol": 1.78, "LDA": 1.82, "HSE06": 3.56}, {"member": "Ti", "r²SCAN+rVV10": 3.1, "r²SCAN": 3.08, "PBEsol": 2.72, "LDA": 2.75, "HSE06": 4.37}], "agreement": {"margin": 0.03, "all methods": {"on_each_member's_sign": {"agree": 3, "disagree": 0}, "on_each_pair's_order": {"agree": 3, "disagree": 0}}, "r²SCAN against r²SCAN+rVV10": {"on_each_member's_sign": {"agree": 3, "disagree": 0}, "on_each_pair's_order": {"agree": 3, "disagree": 0}, "mean_difference": -0.0133, "mean_absolute_difference_as_percent_of_the_mean_size": 0.7, "mean_absolute_difference_in_changes_between_members_as_percent_of_their_mean_size": 2.0}, "PBEsol against r²SCAN+rVV10": {"on_each_member's_sign": {"agree": 3, "disagree": 0}, "on_each_pair's_order": {"agree": 3, "disagree": 0}, "mean_difference": -0.367, "mean_absolute_difference_as_percent_of_the_mean_size": 12.0, "mean_absolute_difference_in_changes_between_members_as_percent_of_their_mean_size": 10.8}, "LDA against r²SCAN+rVV10": {"on_each_member's_sign": {"agree": 3, "disagree": 0}, "on_each_pair's_order": {"agree": 3, "disagree": 0}, "mean_difference": -0.333, "mean_absolute_difference_as_percent_of_the_mean_size": 10.9, "mean_absolute_difference_in_changes_between_members_as_percent_of_their_mean_size": 11.3}, "HSE06 against r²SCAN+rVV10": {"on_each_member's_sign": {"agree": 3, "disagree": 0}, "on_each_pair's_order": {"agree": 3, "disagree": 0}, "mean_difference": 1.3, "mean_absolute_difference_as_percent_of_the_mean_size": 42.5, "mean_absolute_difference_in_changes_between_members_as_percent_of_their_mean_size": 20.6}}}, {"quantity": "the barrier to uniform reversal by the tetragonal structure, in meV per formula unit", "methods_and_checks": ["DFT, from structures that the learned potential PET-MAD proposed. Each semilocal functional has its own relaxations, and any other method is a single point on those of r²SCAN+rVV10. A barrier is its top over the starting state, so it leaves out the larger climb from any lower structure on the way. Barriers have no measured values. The nearest checks against measurements follow, for r²SCAN+rVV10. The steepest slope of a uniform reversal's energy against its polarisation, on the route where it's least, against the coercive fields along c of (111) HfO2 films with Ce, Y or Zr: 7.7 times as large on 5 values (mark 50%). This missed our marks. Films switch by nuclei and moving walls."], "members": [{"member": "Ge", "r²SCAN+rVV10": 42.1, "r²SCAN": 42.1, "PBEsol": 40.1, "LDA": 38.2, "HSE06": 41.4}, {"member": "Ce", "r²SCAN+rVV10": 46.9, "r²SCAN": 47.1, "PBEsol": 43.5, "LDA": 39.7, "HSE06": 43.3}, {"member": "Ti", "r²SCAN+rVV10": 33.7, "r²SCAN": 34.3, "PBEsol": 32.7, "LDA": 27.3, "HSE06": 34.3}], "agreement": {"margin": 2.0, "all methods": {"on_each_member's_sign": {"agree": 3, "disagree": 0}, "on_each_pair's_order": {"agree": 2, "disagree": 0, "too_close_to_tell": 1}}, "r²SCAN against r²SCAN+rVV10": {"on_each_member's_sign": {"agree": 3, "disagree": 0}, "on_each_pair's_order": {"agree": 3, "disagree": 0}, "mean_difference": 0.267, "mean_absolute_difference_as_percent_of_the_mean_size": 0.7, "mean_absolute_difference_in_changes_between_members_as_percent_of_their_mean_size": 4.5}, "PBEsol against r²SCAN+rVV10": {"on_each_member's_sign": {"agree": 3, "disagree": 0}, "on_each_pair's_order": {"agree": 3, "disagree": 0}, "mean_difference": -2.13, "mean_absolute_difference_as_percent_of_the_mean_size": 5.2, "mean_absolute_difference_in_changes_between_members_as_percent_of_their_mean_size": 18.2}, "LDA against r²SCAN+rVV10": {"on_each_member's_sign": {"agree": 3, "disagree": 0}, "on_each_pair's_order": {"agree": 2, "disagree": 0, "too_close_to_tell": 1}, "mean_difference": -5.83, "mean_absolute_difference_as_percent_of_the_mean_size": 14.3, "mean_absolute_difference_in_changes_between_members_as_percent_of_their_mean_size": 25.0}, "HSE06 against r²SCAN+rVV10": {"on_each_member's_sign": {"agree": 3, "disagree": 0}, "on_each_pair's_order": {"agree": 2, "disagree": 0, "too_close_to_tell": 1}, "mean_difference": -1.23, "mean_absolute_difference_as_percent_of_the_mean_size": 4.0, "mean_absolute_difference_in_changes_between_members_as_percent_of_their_mean_size": 31.8}}}, {"quantity": "the barrier to uniform reversal across the cation planes, in meV per formula unit", "methods_and_checks": ["DFT, from structures that the learned potential PET-MAD proposed. Each semilocal functional has its own relaxations, and any other method is a single point on those of r²SCAN+rVV10. A barrier is its top over the starting state, so it leaves out the larger climb from any lower structure on the way. Barriers have no measured values. The nearest checks against measurements follow, for r²SCAN+rVV10. The steepest slope of a uniform reversal's energy against its polarisation, on the route where it's least, against the coercive fields along c of (111) HfO2 films with Ce, Y or Zr: 7.7 times as large on 5 values (mark 50%). This missed our marks. Films switch by nuclei and moving walls."], "members": [{"member": "Ge", "r²SCAN+rVV10": 140.7, "r²SCAN": 152.9, "PBEsol": 140.5, "LDA": 137.0, "HSE06": 170.6}, {"member": "Ce", "r²SCAN+rVV10": 144.1, "r²SCAN": 153.6, "PBEsol": 146.7, "LDA": 146.2, "HSE06": 172.0}, {"member": "Ti", "r²SCAN+rVV10": 139.9, "r²SCAN": 149.1, "PBEsol": 140.6, "LDA": 140.1, "HSE06": 164.9}], "agreement": {"margin": 2.0, "all methods": {"on_each_member's_sign": {"agree": 3, "disagree": 0}, "on_each_pair's_order": {"agree": 1, "disagree": 1, "too_close_to_tell": 1}}, "r²SCAN against r²SCAN+rVV10": {"on_each_member's_sign": {"agree": 3, "disagree": 0}, "on_each_pair's_order": {"agree": 1, "disagree": 0, "too_close_to_tell": 2}, "mean_difference": 10.3, "mean_absolute_difference_as_percent_of_the_mean_size": 7.3, "mean_absolute_difference_in_changes_between_members_as_percent_of_their_mean_size": 71.4}, "PBEsol against r²SCAN+rVV10": {"on_each_member's_sign": {"agree": 3, "disagree": 0}, "on_each_pair's_order": {"agree": 2, "disagree": 0, "too_close_to_tell": 1}, "mean_difference": 1.03, "mean_absolute_difference_as_percent_of_the_mean_size": 0.8, "mean_absolute_difference_in_changes_between_members_as_percent_of_their_mean_size": 66.7}, "LDA against r²SCAN+rVV10": {"on_each_member's_sign": {"agree": 3, "disagree": 0}, "on_each_pair's_order": {"agree": 2, "disagree": 0, "too_close_to_tell": 1}, "mean_difference": -0.467, "mean_absolute_difference_as_percent_of_the_mean_size": 1.4, "mean_absolute_difference_in_changes_between_members_as_percent_of_their_mean_size": 138.1}, "HSE06 against r²SCAN+rVV10": {"on_each_member's_sign": {"agree": 3, "disagree": 0}, "on_each_pair's_order": {"agree": 1, "disagree": 0, "too_close_to_tell": 2}, "mean_difference": 27.6, "mean_absolute_difference_as_percent_of_the_mean_size": 19.5, "mean_absolute_difference_in_changes_between_members_as_percent_of_their_mean_size": 116.7}}}, {"quantity": "the barrier on the lowest free path found, in meV per formula unit", "methods_and_checks": ["DFT, from structures that the learned potential PET-MAD proposed. Each semilocal functional has its own relaxations, and any other method is a single point on those of r²SCAN+rVV10. A barrier is its top over the starting state, so it leaves out the larger climb from any lower structure on the way. On a free path the rows of atoms needn't reverse in step, so its barrier depends on the cell's size. The main method is r²SCAN+rVV10. The other methods have only the saddle that is highest in the main one. Barriers have no measured values. The nearest checks against measurements follow, for r²SCAN+rVV10. The steepest slope of a uniform reversal's energy against its polarisation, on the route where it's least, against the coercive fields along c of (111) HfO2 films with Ce, Y or Zr: 7.7 times as large on 5 values (mark 50%). This missed our marks. Films switch by nuclei and moving walls."], "members": [{"member": "Ge", "r²SCAN+rVV10": 32.0, "r²SCAN": 30.7, "PBEsol": 30.6, "LDA": 31.5, "HSE06": 28.7}, {"member": "Ce", "r²SCAN+rVV10": 35.5, "r²SCAN": 35.1, "PBEsol": 33.4, "LDA": 31.0, "HSE06": 33.3}, {"member": "Ti", "r²SCAN+rVV10": 26.6, "r²SCAN": 26.1, "PBEsol": 25.2, "LDA": 20.9, "HSE06": 24.9}], "agreement": {"margin": 2.0, "all methods": {"on_each_member's_sign": {"agree": 3, "disagree": 0}, "on_each_pair's_order": {"agree": 2, "disagree": 0, "too_close_to_tell": 1}}, "r²SCAN against r²SCAN+rVV10": {"on_each_member's_sign": {"agree": 3, "disagree": 0}, "on_each_pair's_order": {"agree": 3, "disagree": 0}, "mean_difference": -0.733, "mean_absolute_difference_as_percent_of_the_mean_size": 2.3, "mean_absolute_difference_in_changes_between_members_as_percent_of_their_mean_size": 10.1}, "PBEsol against r²SCAN+rVV10": {"on_each_member's_sign": {"agree": 3, "disagree": 0}, "on_each_pair's_order": {"agree": 3, "disagree": 0}, "mean_difference": -1.63, "mean_absolute_difference_as_percent_of_the_mean_size": 5.2, "mean_absolute_difference_in_changes_between_members_as_percent_of_their_mean_size": 7.9}, "LDA against r²SCAN+rVV10": {"on_each_member's_sign": {"agree": 3, "disagree": 0}, "on_each_pair's_order": {"agree": 2, "disagree": 0, "too_close_to_tell": 1}, "mean_difference": -3.57, "mean_absolute_difference_as_percent_of_the_mean_size": 11.4, "mean_absolute_difference_in_changes_between_members_as_percent_of_their_mean_size": 58.4}, "HSE06 against r²SCAN+rVV10": {"on_each_member's_sign": {"agree": 3, "disagree": 0}, "on_each_pair's_order": {"agree": 3, "disagree": 0}, "mean_difference": -2.4, "mean_absolute_difference_as_percent_of_the_mean_size": 7.7, "mean_absolute_difference_in_changes_between_members_as_percent_of_their_mean_size": 18.0}}}, {"quantity": "the polarisation that reverses by the tetragonal structure, in μC/cm²", "methods_and_checks": ["DFT, from structures that the learned potential PET-MAD proposed. Each semilocal functional has its own relaxations, and any other method is a single point on those of r²SCAN+rVV10. The nearest checks against measurements follow, for r²SCAN+rVV10. The polarisation by the tetragonal route, against spontaneous ones inferred from Y-doped HfO2 films: 12% off on 3 values (mark 20%). This met our marks. That polarisation, against √3 times the remanent one of (111) HfO2 films with Ce, Y or Zr: 2.1 times as large on 5 values (mark 20%); the changes are 46% off; 2 of 2 go the right way. This missed our marks. A remanent value counts only the part of a film that is polar and switches."], "members": [{"member": "Ge", "r²SCAN+rVV10": 45.3, "r²SCAN": 43.6, "PBEsol": 46.5, "LDA": 48.2}, {"member": "Ce", "r²SCAN+rVV10": 46.7, "r²SCAN": 45.1, "PBEsol": 47.2, "LDA": 48.7}, {"member": "Ti", "r²SCAN+rVV10": 48.4, "r²SCAN": 46.8, "PBEsol": 49.2, "LDA": 51.0}], "agreement": {"margin": 0.3, "all methods": {"on_each_member's_sign": {"agree": 3, "disagree": 0}, "on_each_pair's_order": {"agree": 3, "disagree": 0}}, "r²SCAN against r²SCAN+rVV10": {"on_each_member's_sign": {"agree": 3, "disagree": 0}, "on_each_pair's_order": {"agree": 3, "disagree": 0}, "mean_difference": -1.63, "mean_absolute_difference_as_percent_of_the_mean_size": 3.5, "mean_absolute_difference_in_changes_between_members_as_percent_of_their_mean_size": 3.2}, "PBEsol against r²SCAN+rVV10": {"on_each_member's_sign": {"agree": 3, "disagree": 0}, "on_each_pair's_order": {"agree": 3, "disagree": 0}, "mean_difference": 0.833, "mean_absolute_difference_as_percent_of_the_mean_size": 1.8, "mean_absolute_difference_in_changes_between_members_as_percent_of_their_mean_size": 22.6}, "LDA against r²SCAN+rVV10": {"on_each_member's_sign": {"agree": 3, "disagree": 0}, "on_each_pair's_order": {"agree": 3, "disagree": 0}, "mean_difference": 2.5, "mean_absolute_difference_as_percent_of_the_mean_size": 5.3, "mean_absolute_difference_in_changes_between_members_as_percent_of_their_mean_size": 29.0}}}, {"quantity": "the polarisation that reverses across the cation planes, in μC/cm²", "methods_and_checks": ["DFT, from structures that the learned potential PET-MAD proposed. Each semilocal functional has its own relaxations, and any other method is a single point on those of r²SCAN+rVV10. The nearest checks against measurements follow, for r²SCAN+rVV10. The polarisation by the tetragonal route, against spontaneous ones inferred from Y-doped HfO2 films: 12% off on 3 values (mark 20%). This met our marks. That polarisation, against √3 times the remanent one of (111) HfO2 films with Ce, Y or Zr: 2.1 times as large on 5 values (mark 20%); the changes are 46% off; 2 of 2 go the right way. This missed our marks. A remanent value counts only the part of a film that is polar and switches."], "members": [{"member": "Ge", "r²SCAN+rVV10": 69.6, "r²SCAN": 70.5, "PBEsol": 69.0, "LDA": 69.2}, {"member": "Ce", "r²SCAN+rVV10": 67.8, "r²SCAN": 69.1, "PBEsol": 68.0, "LDA": 68.1}, {"member": "Ti", "r²SCAN+rVV10": 67.6, "r²SCAN": 68.7, "PBEsol": 67.3, "LDA": 67.4}], "agreement": {"margin": 0.3, "all methods": {"on_each_member's_sign": {"agree": 3, "disagree": 0}, "on_each_pair's_order": {"agree": 2, "disagree": 0, "too_close_to_tell": 1}}, "r²SCAN against r²SCAN+rVV10": {"on_each_member's_sign": {"agree": 3, "disagree": 0}, "on_each_pair's_order": {"agree": 2, "disagree": 0, "too_close_to_tell": 1}, "mean_difference": 1.1, "mean_absolute_difference_as_percent_of_the_mean_size": 1.6, "mean_absolute_difference_in_changes_between_members_as_percent_of_their_mean_size": 20.0}, "PBEsol against r²SCAN+rVV10": {"on_each_member's_sign": {"agree": 3, "disagree": 0}, "on_each_pair's_order": {"agree": 2, "disagree": 0, "too_close_to_tell": 1}, "mean_difference": -0.233, "mean_absolute_difference_as_percent_of_the_mean_size": 0.5, "mean_absolute_difference_in_changes_between_members_as_percent_of_their_mean_size": 40.0}, "LDA against r²SCAN+rVV10": {"on_each_member's_sign": {"agree": 3, "disagree": 0}, "on_each_pair's_order": {"agree": 2, "disagree": 0, "too_close_to_tell": 1}, "mean_difference": -0.1, "mean_absolute_difference_as_percent_of_the_mean_size": 0.4, "mean_absolute_difference_in_changes_between_members_as_percent_of_their_mean_size": 35.0}}}]}